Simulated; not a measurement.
{"formula": "Ca2Rh4AlSi3", "space_group": "P-4m2", "property": "relaxed structure and formation energy", "method": {"name": "r²SCAN", "program": "dft", "known_error": "On alloys and other crystals with few anions or none in our tests, it missed measured formation enthalpies by 0.05 eV per atom and volumes by 1.5% on average. Its competing phases and elements may have used any of our builds. Put on one zero, their energies agreed within 0.13 meV per atom in nine of ten, but about one magnetic run in fifty ended in another state."}, "notes": ["A learned potential took the relaxation's first steps, and DFT finished it. No distortion of lower symmetry was looked for, except any that an order of spins or orbitals brings, so the crystal may be unstable against one.", "The hull is built from a list of measured and predicted phases of these elements, in the same method. Most of those were relaxed by a learned potential and then loosely by DFT, which in a few left the potential's cell as it was.", "In our tests the cohesive energies of 22 transition metals missed by 0.4 eV per atom on average, and a compound carries its elements' errors in proportion.", "The states at the Fermi level are averaged over about 0.1 eV.", "A label such as Rh1 counts that element's sites, in the structure's order.", "The formation energy is relative to fcc Ca, fcc Rh, fcc Al and diamond Si.", "Our list of phases has no other structure of this formula, so none was compared."], "structure": {"cell": {"a": 4.099, "c": 10.008}, "sites": [["Ca", "2g", 0, 0.5, 0.2473], ["Rh", "1a", 0, 0, 0], ["Rh", "1b", 0.5, 0.5, 0], ["Rh", "2g", 0, 0.5, 0.6355], ["Al", "1c", 0.5, 0.5, 0.5], ["Si", "1d", 0, 0, 0.5], ["Si", "2g", 0, 0.5, 0.8773]], "relaxed_in": "r²SCAN", "before_relaxation": {"source": "a calculated one from the Alexandria database", "space_group": "P-4m2", "cell": {"a": 4.139, "c": 10.011}, "sites": [["Ca", "2g", 0, 0.5, 0.2466], ["Rh", "1a", 0, 0, 0], ["Rh", "1b", 0.5, 0.5, 0], ["Rh", "2g", 0, 0.5, 0.6353], ["Al", "1c", 0.5, 0.5, 0.5], ["Si", "1d", 0, 0, 0.5], ["Si", "2g", 0, 0.5, 0.877]]}}, "values": {"formation_energy_eV_per_atom": -0.975, "energy_above_hull_meV_per_atom": 53, "cohesive_energy_eV_per_atom": 5.33, "band_gap_eV": 0.0, "states_at_fermi_level_per_eV_per_atom": 0.42, "unenhanced_sommerfeld_coefficient_mJ_per_K2_per_mol_of_atoms": 0.99, "density_g_per_cm3": 5.95, "volume_Å3_per_atom": 16.82, "magnetic_order": "none", "dimensions_of_bonding": 3, "is_polar": false, "nearest_neighbours_Å": {"Rh–Si": 2.39, "Rh–Al": 2.46, "Ca–Rh": 3.13}, "neighbours": {"Ca": "8 Rh (4 at 3.13 and 4 at 3.21 Å), 6 Si (4 at 3.16 and 2 at 3.26 Å) and 2 Al at 3.26 Å [1 more Si at 3.70 Å]", "Rh1 and Rh2": "4 Si at 2.39 Å, 4 Rh at 2.90 Å and 4 Ca at 3.21 Å", "Rh3": "3 Si (1 at 2.42 and 2 at 2.46 Å), 2 Al at 2.46 Å and 4 Ca at 3.13 Å", "Al": "4 Rh at 2.46 Å, 4 Si at 2.90 Å and 4 Ca at 3.26 Å [distorted cuboctahedron]", "Si1": "4 Rh at 2.46 Å, 4 Al at 2.90 Å and 4 Ca at 3.26 Å [distorted cuboctahedron]", "Si2": "5 Rh (4 at 2.39 and 1 at 2.42 Å) and 4 Ca at 3.16 Å [1 more Ca at 3.70 Å]"}, "shortest_distances_of_other_pairs_Å": {"Si–Si": 3.8}, "lowest_mixture_of_other_formulas": [{"formula": "CaRh2Si2", "space_group": "I4/mmm", "share_of_atoms": 0.625, "formation_energy_eV_per_atom": -1.046, "structure_is_from": "the Materials Project"}, {"formula": "RhAl", "space_group": "Pm-3m", "share_of_atoms": 0.2, "formation_energy_eV_per_atom": -1.167, "structure_is_from": "the Materials Project"}, {"formula": "Ca3Rh2Si2", "space_group": "Pbcm", "share_of_atoms": 0.175, "formation_energy_eV_per_atom": -0.804, "structure_is_from": "Alexandria"}], "energy_above_that_mixture_meV_per_atom": 53}, "notes_on_the_results": {"notes": ["No lower state came from starting with parallel or opposed spins."]}, "run_times": {"relaxation_and_ground_state": ["The learned potential PET-MAD, first guess at the structure, which DFT may not use (10 atoms): 10 s on 4 vCPUs (Intel Xeon).", "r²SCAN single point, 10 runs: from 11 s (10 atoms, 196 k-points, light settings) to 40 s (20 atoms, 98 k-points, spin-polarised, light settings) on 4 vCPUs (AMD EPYC), summing to 3.5 min.", "r²SCAN single point, 2 runs (20 atoms, 108 k-points, spin-polarised, light settings): 22 s each on 16 vCPUs (AMD EPYC).", "r²SCAN relaxation (10 atoms, 256 k-points, 6 steps): 11 s on 16 vCPUs (AMD EPYC).", "r²SCAN single point with band energies (10 atoms, 256 k-points, bands at 148 k-points): 11 s on 16 vCPUs (AMD EPYC).", "Together these used 32 vCPU-minutes."]}}